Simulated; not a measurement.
{"formula": "YCoNiP2", "space_group": "I-4m2", "property": "orbital make-up of the electronic states", "method": {"name": "r²SCAN, with Löwdin's projections of the states", "program": "our DFT code", "known_error": "In our tests on 61 crystals, our DFT code and VASP agreed within 0.05 eV on a centre and 1 point on a share nine times in ten, but another choice of orbitals often changes a share by 10 to 60% of itself, and typically moves a centre by 0.1 eV, or by 0.3 for an early metal's d and 0.7 for a metal's p."}, "notes": ["Our DFT code projects the states on free atoms' orbitals, made orthogonal by Löwdin's method, and our own script averages over energy, so counts and shares are approximate.", "A shell's centre is the mean energy of the middle 80% of its filled states, over all its element's atoms, and its marks are the means around their 10% and 90% points. Its count includes its share of the bonds, so a formally empty shell has one too.", "Energies are from the Fermi level, and states are counted down to −12 eV, or −17 for Y 4d and P 3p. A shell may have gaps between its marks, so its centre is a mean and needn't be a level. Weight in a distant band can pull a mark far out, and the centre too.", "Densities of states are of both spins, and are converged to about 5%, except beside narrow peaks and in dips. Those at the Fermi level are averaged over about 0.1 eV, so beside a steep edge they take in its tail.", "The rest of the states lies in shells that aren't named, such as most elements' outer s, or in no orbital, as between the atoms. Most metals' empty p shells aren't projected on, so their neighbours' counts and shares take in part of that weight.", "The d shell of Y is wide enough to take in part of the neighbours' states, so its weight in the filled states and at the Fermi level can be too high.", "The remaining notes are on the crystal's structure and ground state.", "r²SCAN puts the magnetic metals Cr, Fe and Co too low in energy beside many of their compounds, so one that has been made can seem unstable, most of all where that element is among its competing phases.", "r²SCAN can give a metal moments that are too large, or that the real one lacks, and can choose the wrong order."], "structure": {"cell": {"a": 3.824, "c": 9.478}, "sites": [["Y", "2a", 0, 0, 0], ["Co", "2c", 0, 0.5, 0.25], ["Ni", "2d", 0, 0.5, 0.75], ["P", "4e", 0, 0, 0.3766]], "relaxed_in": "r²SCAN", "starting_structure": "a calculated one from the Open Quantum Materials Database"}, "values": {"filled_shells": {"Y 4d": {"electrons_per_atom": 2.4, "centre_eV": -3.9, "lower_mark_eV": null, "upper_mark_eV": -0.8}, "Co 3d": {"electrons_per_atom": 7.9, "centre_eV": -2.6, "lower_mark_eV": -5.0, "upper_mark_eV": -1.0}, "Ni 3d": {"electrons_per_atom": 8.9, "centre_eV": -2.94, "lower_mark_eV": -5.1, "upper_mark_eV": -1.4}, "P 3p": {"electrons_per_atom": 3.7, "centre_eV": -5.5, "lower_mark_eV": -8.0, "upper_mark_eV": -2.4}}, "states_at_the_fermi_level_per_eV_per_atom": 0.36, "mean_states_per_eV_per_atom_in_ranges_from_the_fermi_level": {"−1.5 to 0 eV": 0.52, "−0.3 to 0 eV": 0.3, "0 to 0.3 eV": 0.43, "0 to 1.5 eV": 0.46}, "shares_at_the_fermi_level_percent": {"Co 3d": 43, "Ni 3d": 26, "P 3p": 13, "Y 4d": 10, "the rest": 7}, "states_at_the_fermi_level_per_eV_per_atom_of_its_element": {"Y 4d": 0.19, "Co 3d": 0.79, "Ni 3d": 0.48, "P 3p": 0.12}}, "ground_state": {"method": "r²SCAN", "program": "our DFT code", "energy_above_hull_meV_per_atom": 27, "magnetic_order": "antiferromagnetic"}, "notes_on_the_results": {"notes": ["Part of Y 4d lies far down, among the s bands, which pull its lower mark down to −10.9 eV, so that isn't given as a value.", "Within 1.5 eV of the Fermi level the density of states, per eV and atom and averaged over about 0.1 eV, is highest (1.03) at the lower end of that range. Within 1.5 eV of the Fermi level it is lowest (0.23) at −0.25 eV."]}, "run_times": {"this_property": ["Our DFT code, r²SCAN single point with density of states (10 atoms, 324 k-points, 2,023-point k-mesh for the density of states, spin-polarised): 31 s on 16 vCPUs (AMD EPYC)."]}}